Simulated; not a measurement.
{"formula": "MoRh6Zn", "space_group": "P4/mmm", "property": "electric field gradients and quadrupole couplings", "method": {"name": "r²SCAN", "program": "dft", "known_error": "In our tests on 74 crystals, 83 quadrupole couplings of various elements lay typically 10% from the measured ones, and within 25% four times in five, though small ones can be far off."}, "notes": ["The gradients are for atoms at rest. Vzz is the tensor's principal value of largest size. A coupling is the size of eQVzz/h, for the isotope's tabulated quadrupole moment Q (Stone, IAEA, INDC(NDS)-0833, 2021). A site's number counts its element's sites in the structure's order."], "caution": "Some of these results are doubtful; see the notes after them.", "structure": {"cell": {"a": 3.82, "c": 7.598}, "sites": [["Mo", "1a", 0, 0, 0], ["Rh", "1c", 0.5, 0.5, 0], ["Rh", "1d", 0.5, 0.5, 0.5], ["Rh", "4i", 0, 0.5, 0.2461], ["Zn", "1b", 0, 0, 0.5]], "relaxed_in": "r²SCAN", "starting_structure": "a calculated one from the Alexandria database"}, "values": {"sites": {"Mo": {"Vzz_1e21_V_per_m2": -0.2, "asymmetry": 0.0, "isotope": "95Mo", "quadrupole_coupling_size_MHz": 0.108, "highest_NQR_line_MHz": 0.033}, "Rh1": {"Vzz_1e21_V_per_m2": -4.3, "asymmetry": 0.0}, "Rh2": {"Vzz_1e21_V_per_m2": -2.09, "asymmetry": 0.0}, "Rh3": {"Vzz_1e21_V_per_m2": -2.47, "asymmetry": 0.93}, "Zn": {"Vzz_1e21_V_per_m2": 1.4, "asymmetry": 0.0, "Vzz_axis": "along c", "isotope": "67Zn", "quadrupole_coupling_size_MHz": 4.14, "highest_NQR_line_MHz": 1.24}}}, "ground_state": {"method": "r²SCAN", "program": "dft", "energy_above_hull_meV_per_atom": 18, "magnetic_order": "none"}, "notes_on_the_results": {"notes": ["At Mo, Rh1, Rh2 and Rh3, a coarser mesh of k-points may change the gradient by up to a quarter, or by 0.04 × 10²¹ V/m² where it is small.", "Where the asymmetry is near 1, Vzz's sign and axis say little."]}, "run_times": {"this_property": ["r²SCAN single point with electric field gradients (8 atoms, 3,584 k-points): 25 s on 16 vCPUs (AMD EPYC).", "r²SCAN single point with electric field gradients (8 atoms, 1,690 k-points): 20 s on 4 vCPUs (AMD EPYC).", "Together these used 8.0 vCPU-minutes."]}}